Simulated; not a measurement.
{"formula": "K2AgTaS4", "space_group": "Fddd", "property": "effective masses", "method": {"name": "r²SCAN+rVV10 without spin–orbit coupling or phonons, as the bare bands' conductivity masses, averaged over each edge's carriers at 300 K", "program": "The DFT code and BoltzTraP2 26.3.1", "known_error": "In our tests against HSE06 with spin–orbit coupling, r²SCAN's mean masses were 8% off for the electrons of 12 semiconductors and 13% off for the holes of nine, which were mostly too light."}, "notes": ["A carrier's mass is the harmonic mean over directions.", "The distance to the next band is the least at one k-point, among the states within 0.1 eV of the edge.", "Coordinates of k are in the reciprocal axes of the conventional cell.", "The remaining notes are on the crystal's structure and ground state.", "r²SCAN+rVV10 puts Cu's and Ag's filled d levels too high, so such a compound's gap is typically 0.6 to 1.1 eV too narrow, and can close."], "values": {"electron_mass_mₑ": 2.1, "electron_masses_by_direction_mₑ": {"along a": 1.6, "along c": 2.0, "along b": 3.4}, "electron_density_of_states_mass_mₑ": 3.0, "effective_density_of_conduction_states_at_300_K_per_cm3": 1.3e+20, "conduction_bottom_at": "near k = (0.48, 0, 0)", "distance_to_the_next_conduction_band_eV": 0.0, "hole_mass_mₑ": 1.5, "hole_masses_by_direction_mₑ": {"along a": 0.86, "along b": 2.0, "along c": 3.3}, "hole_density_of_states_mass_mₑ": 2.5, "effective_density_of_valence_states_at_300_K_per_cm3": 1e+20, "valence_top_at": "near k = (0.48, 0, 0)", "distance_to_the_next_valence_band_eV": 0.0}, "structure": {"origin_choice": 2, "cell": {"a": 5.907, "b": 13.071, "c": 22.381}, "sites": [["K", "16g", 0.125, 0.125, 0.4434], ["Ag", "8a", 0.125, 0.125, 0.125], ["Ta", "8b", 0.125, 0.125, 0.625], ["S", "32h", 0.0889, 0.2704, 0.9343]], "relaxed_in": "r²SCAN+rVV10", "starting_structure": "a measured one from the Crystallography Open Database"}, "ground_state": {"method": "r²SCAN+rVV10", "program": "dft", "energy_above_hull_meV_per_atom": 0, "magnetic_order": "none"}, "run_times": {"this_property": ["r²SCAN+rVV10 single point with band energies, 5 runs (16 atoms, 20 k-points): from 10 s (bands at 42 k-points) to 26 s (bands at 320 k-points) on 16 vCPUs (AMD EPYC), summing to 98 s.", "r²SCAN+rVV10 single point with band energies (16 atoms, 20 k-points, bands at 2 k-points): 10 s on 4 vCPUs (AMD EPYC).", "BoltzTraP2, band interpolation and Boltzmann transport (16 atoms, 9 bands, 491 irreducible k-points): 6 s on 4 vCPUs (AMD EPYC).", "Together these used 27 vCPU-minutes."]}}